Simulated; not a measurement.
{"formula": "CrCm2SbO7", "space_group": "Imma", "property": "Bader charges", "method": {"name": "r²SCAN+U (U = 1 eV on Cr), with Bader's analysis of the density", "program": "our DFT code", "known_error": "In our tests on over 100 crystals, our DFT code's and VASP's mean charges of an element differed by 0.01 e in the median, and by about 0.3 e at most, in perchlorates, where our DFT code's match a calculation with all the electrons."}, "notes": ["A Bader charge is not an oxidation state: in a salt it's usually smaller, and in an alloy it also counts how the atoms share the space.", "Our own script averages the atoms' charges, and gives any maximum of the density on a bond between two like atoms of a non-metal or metalloid to those atoms.", "The values leave out spin–orbit coupling.", "The remaining notes are on the crystal's structure and ground state.", "Nearly all the compounds of Cm from which the hull is built are copies of like elements' compounds, so a missing competing phase is likelier than usual.", "In our tests on oxides, the gap in r²SCAN with a U missed measured ones by 0.5 eV on average, and was about as often too wide as too narrow.", "r²SCAN+U can choose the wrong magnetic order, or give one to a crystal that really has none."], "caution": "The crystal's structure or ground state is in some doubt; see the notes after the results.", "structure": {"cell": {"a": 7.341, "b": 7.38, "c": 10.346}, "sites": [["Cr", "4c", 0.25, 0.25, 0.25], ["Cm", "4a", 0, 0, 0], ["Cm", "4d", 0.25, 0.25, 0.75], ["Sb", "4b", 0, 0, 0.5], ["O", "4e", 0, 0.25, 0.166], ["O", "4e", 0, 0.25, 0.5765], ["O", "4e", 0, 0.25, 0.8728], ["O", "16j", 0.1993, 0.0427, 0.3746]], "relaxed_in": "r²SCAN+U (U = 1 eV on Cr)", "starting_structure": "a guess, made by putting other elements into another crystal's structure, with its cell estimated from like compounds, by learned potentials and a fit to DFT's volumes"}, "values": {"mean_charges_e": {"Cr": 1.91, "Cm": 2.14, "Sb": 3.06, "O": -1.32}, "mean_basin_volumes_Å3": {"Cr": 8.2, "Cm": 16.6, "Sb": 9.1, "O": 12.8}}, "ground_state": {"method": "r²SCAN+U", "program": "our DFT code", "energy_above_hull_meV_per_atom": 2, "magnetic_order": "ferrimagnetic"}, "notes_on_the_results": {"notes": ["The remaining notes are on the crystal's structure and ground state.", "In rougher runs, whose k-points may differ, another magnetic order lies only 2.6 meV per Cr or Cm atom above the one that is given, and has a gap in r²SCAN+U that is about 0.4 eV wider."]}, "run_times": {"this_property": ["Our DFT code, r²SCAN+U single point with Bader charges (22 atoms, 144 k-points, spin-polarised): 2.3 min on 16 vCPUs (Intel Xeon)."]}}